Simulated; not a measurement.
{"formula": "MoRhIr2", "space_group": "Ama2", "property": "optical response and colour of a metal", "method": {"name": "r²SCAN", "program": "dft", "known_error": "In our tests on 21 metals, its reflectance near 633 nm missed the measured one by 4 percentage points in the median, but by 19 to 28 in copper, TiN and AuAl₂, and in an earlier test by 38 in VN."}, "notes": ["The spectrum is that of independent particles, without local fields or spin–orbit coupling. The free electrons' damping isn't calculated, but taken as 0.1 eV. The transitions between bands are smeared by 0.1 eV, and their lifetimes, which would smooth peaks and dips, are left out.", "A reflectance is a flat surface's at normal incidence, and the colour is that of its mirror reflection in daylight. They and ε are means over polarisations. The film is free-standing and has that mean ε, and the sunlight is AM1.5G. The sphere is far smaller than the wavelength, and a value for a range is a mean over photon energy.", "The lowest plasmon is taken as the first energy at which ε₁ rises through zero with an ε₂ under 2, or under 5 if that zero is sharp."], "structure": {"cell": {"a": 4.373, "b": 9.513, "c": 5.483}, "sites": [["Mo", "4b", 0.25, 0.1673, 0], ["Rh", "4b", 0.25, 0.4173, 0.2525], ["Ir", "4b", 0.25, 0.1665, 0.502], ["Ir", "4b", 0.25, 0.4176, 0.7524]], "relaxed_in": "r²SCAN", "starting_structure": "a calculated one from the Open Quantum Materials Database"}, "values": {"unscreened_plasma_energy_of_free_electrons_eV": 5.0, "least_unscreened_plasma_energy_over_polarisations_eV": 4.61, "polarisation_of_plasmon_and_onset": "along c", "lowest_plasmon_eV": null, "interband_onset_eV": null, "reflectance_percent": {"450 nm": 66, "550 nm": 64, "633 nm": 63, "650 nm": 63}, "permittivity_at_633_nm": {"ε1": 11, "ε2": 48}, "interband_ε2": {"0.5 eV": 72, "0.75 eV": 65, "1 eV": 47, "1.25 eV": 42, "1.5 eV": 40, "2 eV": 47, "3 eV": 41, "5 eV": 10}, "colour_CIELAB": {"L*": 84, "a*": 0, "b*": -2, "C*": 2}, "sunlight_absorbed_by_an_opaque_piece_percent": 35, "daylight_through_a_10_nm_film_percent": 8, "width_of_hyperbolic_range_eV": 0.0, "absorption_of_a_small_sphere_in_water_um2_per_um3": {"400 to 700 nm": 5.7, "700 to 1350 nm": 3.0}, "mean_interband_ε2_from_800_to_2500_nm": 52}, "ground_state": {"method": "r²SCAN", "program": "dft", "energy_above_hull_meV_per_atom": 0, "magnetic_order": "none"}, "notes_on_the_results": {"notes": ["The free electrons' plasma energy is 5.00 eV (4.6 along a, 5.1 along b and 5.3 along c). The plasmon is given for light polarised along c, where the crystal conducts best. That polarisation's ε₁ first rises through zero at 1.30 eV, but with an ε₂ of 38 that is too damped to count as a plasmon. That polarisation has no plasmon up to 24 eV.", "For light polarised along c, the ε₂ of the transitions between bands is already over 1 at 0.3 eV, the lowest energy that is looked at, so no onset is given.", "At 633 nm, by axis, ε is 6.8 + 66i along a, 14 + 37i along b and 12 + 39i along c. Depending on the polarisation, it reflects 70% along a, 59% along b and 61% along c, a contrast of 10 points by the unrounded values.", "The absorption of a small sphere of it in water has no strong, clear peak between 0.5 and 5 eV, but rises to 35 μm² per μm³ by 5 eV. The sphere's plasmon needs ε₁ near −3.5 and a small ε₂.", "From 2.06 eV to 2.97 eV, ε₁ is negative for one polarisation and positive for another, and that is the widest of several such stretches. But to count as hyperbolic it has to be larger in size than ε₂ in both, and no such range is 0.05 eV wide. Within that stretch it comes nearest at 2.62 eV, where ε is −10 + 43i along a, 9.7 + 41i along b and 8.6 + 40i along c."]}, "run_times": {"this_property": ["r²SCAN single point with independent-particle optics (8 atoms, 576 k-points, 288-point k-mesh for the optics, 143 bands, k·p interpolation between the k-points): 2.4 min on 4 vCPUs (AMD EPYC)."]}}